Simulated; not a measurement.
{"formula": "Ni4RhPt", "space_group": "P4/mmm", "property": "magnetic ground state among collinear orders", "method": {"name": "r²SCAN", "program": "dft", "known_error": "On metals of V to Ni other than oxides and halides in our tests, it told rightly whether a magnet has a net moment or is an antiferromagnet in 82 of 96, made strong magnets' net moments 14% too large on average, and gave moments to 13 of 22 that have no magnetic order. Its competing phases and elements may have used any of our builds. Put on one zero, their energies agreed within 0.13 meV per atom in nine of ten, but about one magnetic run in fifty ended in another state."}, "notes": ["The moments are spins alone, and a site's is that within a sphere whose radius is about 0.4 of its atom's shortest bond.", "A label such as Ni1 counts that element's sites, in the structure's order.", "The values with spin–orbit coupling rest on a further run, with no atom moved and the spins started along c. All the others leave it out.", "Moments that are too large can reverse the polarisation's sign, as they do in iron.", "In our tests r²SCAN made most magnetic metals' net moments too large, a few by over half. A weak moment can be several times too large, and even a large one may not be real.", "The magnetic orders were compared without spin–orbit coupling, which is strong on Rh, and can change which is lowest."], "caution": "Some of these results are doubtful; see the notes after them.", "values": {"magnetic_order": "ferromagnetic", "kind_of_order_is_decided_in_this_method": true, "net_moment_μB_per_formula_unit": 4.48, "magnetisation_T": 0.72, "site_moments_μB": {"Ni1": 0.89, "Ni2": 0.94, "Rh": 0.86, "Pt": 0.29}, "spin_polarisation_at_fermi_level_percent": -70, "with_spin_orbit": {"sizes_of_spin_moments_μB": {"Ni": 0.88, "Rh": 0.87, "Pt": 0.27}, "net_spin_moment_μB_per_formula_unit": 4.34}, "without_it_on_the_same_k_points": {"sizes_of_spin_moments_μB": {"Ni": 0.89, "Rh": 0.87, "Pt": 0.28}, "net_spin_moment_μB_per_formula_unit": 4.39}, "list_of_orders": [{"order": "parallel spins", "energy_meV_per_magnetic_atom": 0}, {"order": "spins opposed in none of the Ni1–Ni2 pairs at 2.47 Å, none of the Ni2–Ni2 pairs at 3.59 Å and 1/5 of the Ni1–Ni1 pairs at 3.71 Å (no moment on Pt)", "energy_meV_per_magnetic_atom": 11.8}, {"order": "spins opposed in none of the Ni1–Ni2 pairs at 2.47 Å, all of the Ni2–Ni2 pairs at 3.59 Å and 1/5 of the Ni1–Ni1 pairs at 3.71 Å (no moment on Rh and no moment on Pt)", "energy_meV_per_magnetic_atom": 34}, {"order": "spins opposed in all of the Ni1–Ni2 pairs at 2.47 Å, none of the Ni2–Ni2 pairs at 3.59 Å and none of the Ni1–Ni1 pairs at 3.71 Å (0.7 μB on Ni)", "energy_meV_per_magnetic_atom": 73}]}, "structure": {"cell": {"a": 2.622, "c": 10.556}, "sites": [["Ni", "2g", 0, 0, 0.3245], ["Ni", "2h", 0.5, 0.5, 0.17], ["Rh", "1a", 0, 0, 0], ["Pt", "1d", 0.5, 0.5, 0.5]], "relaxed_in": "r²SCAN", "starting_structure": "a calculated one from the Alexandria database"}, "ground_state": {"method": "r²SCAN", "program": "dft", "energy_above_hull_meV_per_atom": 54}, "notes_on_the_results": {"notes": ["By their coarse meshes of k-points, the list's energies can be several meV off.", "The polarisation is averaged over about 0.1 eV, and is negative since it favours the minority spin.", "This is the lowest state found from 28 collinear starts. The list's distances and energies, per Ni or Rh atom, are from rougher runs with fewer k-points, on the structure relaxed from parallel spins. With the two compared states relaxed and with the full k-points, the best other state lies 11.7 meV per Ni or Rh atom higher. The list leaves out further states, from +78 up."]}}